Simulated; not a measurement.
{"formula": "NOClF4", "space_group": "I4cm", "property": "effective masses", "method": {"name": "r²SCAN+rVV10 without spin–orbit coupling or phonons, as the bare bands' conductivity masses, averaged over each edge's carriers at 300 K", "program": "The DFT code and BoltzTraP2 26.3.1"}, "notes": ["A carrier's mass is the harmonic mean over directions.", "The distance to the next band is the least at one k-point, among the states within 0.1 eV of the edge.", "Coordinates of k are in the reciprocal axes of the conventional cell.", "The remaining notes are on the crystal's structure and ground state.", "In a crystal of molecules, the gap in r²SCAN+rVV10 was typically 35 to 45% narrower than by G₀W₀ in our tests."], "values": {"electron_mass_mₑ": 3.2, "electron_masses_by_direction_mₑ": {"in the ab plane": 2.7, "along c": 5.5}, "electron_density_of_states_mass_mₑ": 4.9, "effective_density_of_conduction_states_at_300_K_per_cm3": 2.8e+20, "conduction_bottom_at": "zone-boundary point k = (0.5, 0.5, 0)", "distance_to_the_next_conduction_band_eV": 0.0, "hole_mass_mₑ": 9.6, "hole_masses_by_direction_mₑ": {"in the ab plane": 7.5, "along c": 22}, "hole_density_of_states_mass_mₑ": 16, "effective_density_of_valence_states_at_300_K_per_cm3": 1.6e+21, "valence_top_at": "zone-boundary point k = (0.5, 0.5, 0)", "distance_to_the_next_valence_band_eV": 0.0}, "structure": {"cell": {"a": 6.019, "c": 10.552}, "sites": [["N", "4a", 0, 0, 0], ["Cl", "4b", 0.5, 0, 0.1707], ["O", "4a", 0, 0, 0.3979], ["F", "8c", 0.1444, 0.6444, 0.287], ["F", "8c", 0.1591, 0.6591, 0.0449]], "relaxed_in": "r²SCAN+rVV10", "starting_structure": "a calculated one from the Materials Project"}, "ground_state": {"method": "r²SCAN+rVV10", "program": "dft", "energy_above_hull_meV_per_atom": 0, "magnetic_order": "none"}, "notes_on_the_results": {"on_the_method": {"known_error": "We have no test on crystals of molecules or on bands as narrow as its electrons' and holes', whose masses depend strongly on the functional, and whose real carriers often hop as small polarons."}}, "run_times": {"this_property": ["r²SCAN+rVV10 single point with band energies (14 atoms, 75 k-points, bands at 34 k-points): 14 s on 4 vCPUs (AMD EPYC).", "r²SCAN+rVV10 single point with band energies, 4 runs (14 atoms, 75 k-points): from 13 s (bands at 177 k-points) to 24 s (bands at 320 k-points) on 16 vCPUs (AMD EPYC), summing to 74 s.", "BoltzTraP2, band interpolation and Boltzmann transport (14 atoms, 6 bands, 418 irreducible k-points): 6 s on 4 vCPUs (AMD EPYC).", "Together these used 21 vCPU-minutes."]}}